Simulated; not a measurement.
{"formula": "CaRh2Ga3", "space_group": "Cmcm", "property": "Bader charges", "method": {"name": "r²SCAN, with Bader's analysis of the density", "program": "our DFT code", "known_error": "In our tests on over 100 crystals, our DFT code's and VASP's mean charges of an element differed by 0.01 e in the median, and by about 0.3 e at most, in perchlorates, where our DFT code's match a calculation with all the electrons."}, "notes": ["Sites are numbered by element in the order of the structure's list, and are given only where an element's atoms differ by 0.05 e or more.", "A Bader charge is not an oxidation state: in a salt it's usually smaller, and in an alloy it also counts how the atoms share the space.", "Our own script averages the atoms' charges, and gives any maximum of the density on a bond between two like atoms of a non-metal or metalloid to those atoms.", "Electrons between the atoms, as in an electride, count as an atom's unless the density has a maximum there."], "values": {"mean_charges_e": {"Ca": 1.41, "Rh": -0.91, "Ga": 0.14}, "charges_of_unlike_sites_e": {"Ga1": 0.24, "Ga2": 0.08}, "mean_basin_volumes_Å3": {"Ca": 14.7, "Rh": 20.7, "Ga": 16.9}}, "structure": {"cell": {"a": 9.726, "b": 7.792, "c": 5.639}, "sites": [["Ca", "4c", 0, 0.1528, 0.25], ["Rh", "8e", 0.2904, 0, 0], ["Ga", "4c", 0, 0.5431, 0.25], ["Ga", "8g", 0.1825, 0.78, 0.25]], "relaxed_in": "r²SCAN", "starting_structure": "a calculated one from the Open Quantum Materials Database"}, "ground_state": {"method": "r²SCAN", "program": "our DFT code", "energy_above_hull_meV_per_atom": 0, "magnetic_order": "none"}, "run_times": {"this_property": ["Our DFT code, r²SCAN single point with Bader charges (12 atoms, 420 k-points): 18 s on 16 vCPUs (Intel Xeon)."]}}